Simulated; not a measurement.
{"formula": "Lu4Zr3O12", "space_group": "P1", "property": "point defect", "of": {"defect": "Hf on Lu's site", "site": ["Lu", "1a", 0, 0, 0]}, "method": {"name": "r²SCAN supercell at one k-point, searched from several starting structures in PBEsol, relaxed in VASP, given its energies by single points in our DFT code, corrected for its size, and set against HSE06's band edges", "program": "VASP 6.6.1 for the supercells' structures, with our DFT code for their energies, our DFT code for the band edges and the permittivity, and pydefect 0.10.1 for the correction", "known_error": "Twenty donors' levels were 0.15 eV from measured ones on average, but the seven deeper than 0.1 eV were 0.4 off and the worst 1.4; formation energies were 0.5 eV off for Schottky and Frenkel pairs, nearly all in halides, and a like calculation of neutral oxygen vacancies was 0.8 eV off. All those tests but the oxygen vacancies' had VASP's energies for the supercells, and not our DFT code's. The cells weren't relaxed again in our DFT code, which would usually change the energies only slightly."}, "notes": ["Where Hf has a partly filled d or f shell, its levels are less sure, since r²SCAN misplaces such a shell.", "Each charge's spin was chosen at a k-point that splits degenerate levels, and in PBEsol unless another came close there, so a higher one may be the true one. Only the nearest neighbours are listed, so longer bonds may be left out. HSE06 often makes so wide a gap too narrow, by a few tenths of an eV or, in the widest, by over 2 eV, so levels may lie further from one edge or both than is given, and one just inside the true gap may be missed. The edges' error also passes into the formation energies of charged states, and of those with a shallow or localised carrier.", "Spin–orbit coupling is left out, though it is strong in the 5d shell of Hf, so any level or spin that involves that shell is less sure.", "The remaining notes are on the crystal's structure and ground state.", "The gap in r²SCAN is typically 20 to 30% too narrow, by our tests."], "caution": "Some of these results are doubtful; see the notes after them.", "values": {"host_band_gap_eV": 5.95, "stable_charges": [1, -1], "further_charges_may_be_stable": true, "transition_levels": [{"charges": "+1/-1", "above_valence_band_eV": 5.08, "below_conduction_band_eV": 0.87}], "formation_energy_with_fermi_level_at_valence_band_top_eV": {"+1": -4.33, "-1": 5.83}, "formation_energy_with_fermi_level_in_mid_gap_eV": -1.36, "growth_for_these_energies": {"favours_the_defect": "most", "chemical_potentials_from_elements_at_0_K_eV": {"Hf": -0.61, "Lu": -1.61}, "in_equilibrium_with": ["solid ZrO₂ from the Materials Project", "solid ZrO (structure by analogy)", "solid Lu₄Hf₃O₁₂ (structure by analogy)"]}}, "structure": {"cell": {"a": 6.299, "b": 6.316, "c": 6.323, "alpha": 99.11, "beta": 99.59, "gamma": 99.35}, "sites": [["Lu", "1a", 0, 0, 0], ["Lu", "1a", 0.0888, 0.5499, 0.2497], ["Lu", "1a", 0.5334, 0.2961, 0.1751], ["Lu", "1a", 0.7014, 0.8251, 0.469], ["Zr", "1a", 0.2505, 0.0791, 0.5487], ["Zr", "1a", 0.3924, 0.6916, 0.8607], ["Zr", "1a", 0.7807, 0.3843, 0.7216], ["O", "1a", 0.0733, 0.5954, 0.9026], ["O", "1a", 0.2138, 0.256, 0.2942], ["O", "1a", 0.3155, 0.7618, 0.544], ["O", "1a", 0.3358, 0.0069, 0.9359], ["O", "1a", 0.4482, 0.3698, 0.7642], ["O", "1a", 0.4697, 0.6304, 0.1752], ["O", "1a", 0.5707, 0.1211, 0.4586], ["O", "1a", 0.7136, 0.7542, 0.8036], ["O", "1a", 0.817, 0.5025, 0.442], ["O", "1a", 0.8163, 0.2733, 0.0268], ["O", "1a", 0.9744, 0.125, 0.6782], ["O", "1a", 0.9806, 0.8699, 0.2945]], "relaxed_in": "r²SCAN", "starting_structure": "a guess, made by putting other elements into another crystal's structure, and relaxing or resizing it with learned potentials"}, "ground_state": {"method": "r²SCAN", "program": "our DFT code", "energy_above_hull_meV_per_atom": 0, "magnetic_order": "none"}, "notes_on_the_results": {"notes": ["Charges from +1 to −1 were calculated, in a supercell of 76 atoms whose images lie 9.6 Å apart. There, at one mean-value k-point, away from Γ, VASP relaxed 13 defect structures with PBEsol, and then, with r²SCAN, the best at each charge that the defect held. A relaxation stops, often at its first step in the second functional, once it is predicted to gain under 4 meV more in the first or 8 meV in the second, and that gain is counted. One that runs out of steps may have up to 50 meV left. The size correction (after Kumagai and Oba) uses a static permittivity of 19 to 23 by axis. Of three sites it is on the one that is lowest at a charge of +1, by 0.01 and 0.01 eV in PBEsol. Its other charges were started only there, and on another site its levels may differ. Of the four sites that Lu has, only three were calculated.", "Aligned by the mean electrostatic potential, HSE06's valence-band top lies 0.89 eV below r²SCAN's, and its conduction-band bottom 0.39 eV above r²SCAN's, whose gap is 4.67 eV with the supercell's settings. Unless it is said below, a deep level stays put while those edges move, so its depth changes by that edge's shift.", "The formation energies and levels are from single points in our DFT code with r²SCAN, at the same k-point, on the structures that VASP relaxed: the perfect cell's and the defect's at charges of +1, 0 and −1, and also as the trapped electron distorts it. The elements' energies are our DFT code's too, as the chemical potentials are. The structures, the spins, the orbitals that decide which states count and the relaxation that follows a capture are VASP's. So are r²SCAN's own gap and band edges above.", "The level (+1/−1) takes more than one electron at once, but there the charge 0 lies 0.10 eV higher with its electron self-trapped (and its self-interaction taken out), so near that a negative U isn't shown.", "At a charge of +1, it has 6 O at 2.06 to 2.20 Å, where Lu had 6 O at 2.16 to 2.32 Å. At a charge of −1, it has 6 O at 2.06 to 2.31 Å, where Lu had 6 O at 2.16 to 2.32 Å, and lies 0.4 Å off the site.", "The following capture's numbers are only for information, and aren't settled, since one of its two states is never stable. At a charge of 0 the defect can capture a hole from the valence-band top, which frees 5.18 eV. The atoms then move, by 1.6 amu^½ Å in mass-weighted distance, and give 0.80 eV to phonons, so the emission peaks at 4.38 eV. Of that relaxation, 0.29 eV is the correction for the cell's size, mostly for the ions' polarisation beyond it. The motion and its forces are only those within the cell. By the forces that set off that motion, the phonons' mean energy is 69 meV, and so the Huang–Rhys factor is 12. That makes the band 0.55 eV wide at half its height in the cold, and 0.59 eV at 300 K. The two states' parabolas cross 6.0 eV up, which is the classical barrier to capture without light. Any error in HSE06's gap passes into these energies. This capture is at the level (+1/0), 5.18 eV above the valence-band top and 0.77 eV below the conduction-band bottom. That isn't among the levels above, since the state at a charge of 0 misses being stable by 0.10 eV where it comes nearest. In that state the electron traps itself. 69% of its orbital is on one Zr. The Zr's 7 bonds to O, of 2.07 to 2.53 Å, lengthen by between 0.00 and 0.09 Å.", "With the Fermi level at the valence-band top, the formation energy is 0.85 eV at a charge of 0. By these runs that charge is never stable.", "O₂ is taken as no richer than at 1000 K and 1 bar, and all else is at 0 K. With the Fermi level less than 4.33 eV above the valence-band top, or less than 0.12 eV below the conduction-band bottom, its energy is below zero, so it would form until it had pushed the Fermi level back.", "Another form of this crystal is 2 meV per atom lower, so this one may be unstable to a distortion that this supercell can't hold."]}, "run_times": {"this_property": ["Our DFT code, r²SCAN single point (19 atoms, 48 k-points): 23 s on 4 vCPUs (AMD EPYC).", "Our DFT code, HSE06 single point with band energies (19 atoms, 3×3×3 k-mesh, bands at 9 k-points): 3.9 min on 16 vCPUs (AMD EPYC).", "Our DFT code, r²SCAN single point with band energies (19 atoms, 100 k-points, bands at 4 k-points): 18 s on 16 vCPUs (AMD EPYC).", "Our DFT code, r²SCAN DFPT Γ-point phonons, permittivity and Born charges with their ground state (19 atoms, 48 k-points, further k-points of its own for the field's response): 88 s on 16 vCPUs (AMD EPYC).", "pydefect, finite-size charge corrections, 21 runs: 2 to 4 s each on 4 vCPUs (AMD EPYC), summing to 53 s.", "Our DFT code, r²SCAN single point, 5 runs (76 atoms, 1 k-point): from 28 s to 2.3 min (spin-polarised) on 4 vCPUs (Intel Xeon), summing to 6.2 min.", "Our DFT code, r²SCAN single point with band energies (19 atoms, 100 k-points, bands at 14 k-points): 2.3 min on 4 vCPUs (Intel Xeon).", "Its runs, timed or not, include those on the perfect crystal, and any on an element, but not those behind its hull of competing phases."]}}